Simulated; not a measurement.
{"formula": "CoAlIrO6", "space_group": "P-31c", "property": "Bader charges", "method": {"name": "r²SCAN+U (U = 2.3 eV on Co), with Bader's analysis of the density", "program": "our DFT code", "known_error": "In our tests on over 100 crystals, our DFT code's and VASP's mean charges of an element differed by 0.01 e in the median, and by about 0.3 e at most, in perchlorates, where our DFT code's match a calculation with all the electrons."}, "notes": ["A Bader charge is not an oxidation state: in a salt it's usually smaller, and in an alloy it also counts how the atoms share the space.", "Our own script averages the atoms' charges, and gives any maximum of the density on a bond between two like atoms of a non-metal or metalloid to those atoms.", "Electrons between the atoms, as in an electride, count as an atom's unless the density has a maximum there.", "The values leave out spin–orbit coupling.", "The remaining notes are on the crystal's structure and ground state.", "A non-collinear magnetic order, of which none was calculated, may be lower.", "The magnetic orders were compared without spin–orbit coupling, which is strong on Ir, and can change which is lowest.", "r²SCAN+U can choose the wrong magnetic order, or give one to a crystal that really has none."], "caution": "The crystal's structure or ground state is in some doubt; see the notes after the results.", "structure": {"cell": {"a": 4.917, "c": 8.583}, "sites": [["Co", "2b", 0, 0, 0], ["Al", "2c", "1/3", "2/3", 0.25], ["Ir", "2d", "2/3", "1/3", 0.25], ["O", "12i", 0.0042, 0.3519, 0.1318]], "relaxed_in": "r²SCAN+U (U = 2.3 eV on Co)", "starting_structure": "a calculated one from the Alexandria database"}, "values": {"mean_charges_e": {"Co": 1.6, "Al": 2.59, "Ir": 2.31, "O": -1.08}, "mean_basin_volumes_Å3": {"Co": 8.6, "Al": 3.1, "Ir": 10.3, "O": 11.3}}, "ground_state": {"method": "r²SCAN+U", "program": "our DFT code", "energy_above_hull_meV_per_atom": 122, "magnetic_order": "antiferromagnetic"}, "notes_on_the_results": {"notes": ["The remaining notes are on the crystal's structure and ground state.", "In its magnetic order, a distortion strains the crystal by up to 0.5% and shifts atoms by up to 0.01 Å, which is averaged out in the structure that is given.", "The crystal comes out as a metal with its U, which suits insulators: a U favours moments, and an order of charges or orbitals that would open a gap can be missed.", "Spin–orbit coupling takes the ground state's density of states at the Fermi level from 0.14 to 0.19 per eV per atom."]}, "run_times": {"this_property": ["Our DFT code, r²SCAN+U single point with Bader charges (36 atoms, 224 k-points, spin-polarised): 2.3 min on 16 vCPUs (AMD EPYC)."]}}